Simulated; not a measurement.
{"title": "an adsorbed RuF₂ taking F from the terrace, and leaving as RuF₃, on RuAl(110) with 4 F on the cell's terrace", "sort": "a metal adatom's uptake of a ligand, and its desorption", "process": "chemical etching, by neutral molecules or atoms in a vacuum, with no ions, light or solvent", "equation": "*RuF₂ + *F → RuF₃(g)", "notation": "A star marks an atom or group that is bound to the metal, and (g) one molecule in the gas. The adatom is written with every ligand that touches it, whether or not that also touches the terrace.", "surface": "RuAl(110), with one Ru adatom as *RuF₂, and 4 further F on the terrace in each cell (4.0 per nm²). A learned potential relaxed 240 arrangements, and DFT 3 of the lowest that have just those ligands on the adatom, a further F near it and a whole terrace. The lowest that kept those ligands and the terrace in DFT is used, and another form may be lower.", "series": [{"series": "A metal's adatom takes a ligand from the terrace and desorbs (the element that it takes: F; the atoms of that element that it already has: 2; its other ligands, which are O atoms: 0; the atoms of that element on the cell's terrace: 4)", "what_changes": "the metal and its face", "here": "Ru on RuAl(110)"}, {"series": "A metal's adatom takes a ligand from the terrace and desorbs (the metal and its face: Ru on RuAl(110); the atoms of that element that it already has: 2; its other ligands, which are O atoms: 0; the atoms of that element on the cell's terrace: 4)", "what_changes": "the element that it takes", "here": "F"}, {"series": "A metal's adatom takes a ligand from the terrace and desorbs (the metal and its face: Ru on RuAl(110); the element that it takes: F; its other ligands, which are O atoms: 0; the atoms of that element on the cell's terrace: 4)", "what_changes": "the atoms of that element that it already has", "here": 2}, {"series": "A metal's adatom takes a ligand from the terrace and desorbs (the metal and its face: Ru on RuAl(110); the element that it takes: F; the atoms of that element that it already has: 2; its other ligands, which are O atoms: 0)", "what_changes": "the atoms of that element on the cell's terrace", "here": 4}], "method": {"slab": "The slab was cut from the bulk crystal, with 4 atomic layers. The lowest 2 are held at the bulk's places. For this record DFT relaxed all but the 32 held atoms of the slab's 71 (Al₃₂Ru₃₃F₆), in a periodic cell of 11.91 by 10.31 Å at 125° (1.00 nm²) that is 22.5 Å high.", "dft": "Plane-wave PAW DFT, with a cutoff of 570 eV (around which the plane waves fade out), a 3×3 mesh of k-points centred on Γ, Gaussian smearing of 0.2 eV and a dipole correction. Each gas is one molecule in a box, at the same cutoff. Structures were converged on r²SCAN+rVV10's own forces, to 0.03 eV/Å unless a doubt says otherwise, by our optimiser, in which a learned potential only chooses the next point. Each energy is then a single point with a search for lower electronic states, magnetic ones included. The values in rev-vdW-DF2 and RPBE are such single points on r²SCAN+rVV10's structures, and not those methods' own minima or saddles. RPBE has no dispersion term, so can put a state that dispersion binds, as it does a large adsorbed molecule, far too high.", "search": "Paths were searched with the potential PET-MAD (PET-MAD-S 1.6, learned from r²SCAN without spin), with D3(BJ) added. From 4 choices of reacting atoms it relaxed 476 poses with the bonds half made, tried to climb from 11 of them to saddles, and drove the bonds from 40 other starts, and found 44 paths, repeats included. The choices were of these sorts: with F pulled along the terrace; with F pulled off the terrace. 5 of the lowest paths were then tried in DFT. The record gives the lowest, preferring those without side reactions. Each saddle has a negative curvature in DFT, and was followed down on both sides. A lower path, or another reaction altogether, may exist. Beside those counts, a second search from 41 new starts, with another learned potential, offered DFT two further paths. A further search with the first potential set a terrace's F down all around the group, and pulled it in from 4 places where it came to rest. That gave no path, or none that looked clearly better, for DFT to follow. The path leaves out a move of over 1 Å on the terrace. So a learned potential tried 370 hops, turns and uptakes, in search of a whole route, with any minima that the terrace's symmetry or an exchange of like atoms relates taken as one. DFT sized 3 routes, by a few steps of relaxation at new minima, and across the proposed modes of new saddles.", "zero_point_terms": "They are harmonic, from the vibrations of 8 atoms at and around the reacting bonds, with all the others held.", "warnings": "The optimiser's points go through the program's interface for dynamics, which can warn of a trajectory's energy whenever the search jumps to an unrelated structure. A real change of electronic state at a given structure shows against its single point, and is then listed as a doubt."}, "known_errors": ["This sort of step hasn't been checked against measurements. In a related check of 14 measured bonds of H, O, Cl and I atoms to metals, r²SCAN+rVV10 overbound by a mean 12% (28% in the four with a halogen), where RPBE erred by 5%.", "In 25 such steps whose site and path were searched again, from other seeds and harder, the barrier moved by a mean 0.09 eV (16%). It fell by 0.1 to 0.2 eV in four, and rose by 0.1 to 0.5 eV in six. ", "Energies are electronic ones, extrapolated to no smearing, with no zero-point, thermal or entropy terms and no spin–orbit coupling. They hold for this slab and coverage, and the slab's size wasn't varied for this case.", "The adatom stands for one that a step edge, an ion or earlier etching has supplied, and the cost of making it isn't included. Real metals often etch through a thicker reacted layer, or as dimers and trimers, which weren't calculated."], "doubts": ["The leaving molecule has an open shell, for which semilocal DFT without spin–orbit coupling is less sure. That bears only on the energies to the gas.", "Some of these results are doubtful; see the notes after them."], "reacting_bonds": {"mechanism_searched": "The adatom binds one more F, which may also stay bound to the terrace. The path ends at the adsorbed RuF₃, if that has a minimum, and the desorption is then given only as an energy.", "bonds_to_form": ["Ru65–F68"], "bonds_free_to_break_or_stay": ["Al59–F68", "Ru54–F68"]}, "outcome": "One saddle was found on the path. The step's largest rise is from the surface before the step to the products apart. The barrier counts from before a move of 1.9 Å to the path's start, whose own saddle wasn't located. At the path's end the new ligand is on 1 terrace atom.", "values": [{"quantity": "barrier", "definition": "The energy of the saddle less that of the surface before the step. The path itself starts 0.12 eV above the latter, and no saddle between those two was converged.", "eV": {"r²SCAN+rVV10": 1.11, "rev-vdW-DF2": 1.02, "RPBE": 0.91}, "agreement": "The slab's 2 methods with dispersion span 0.09 eV, or 8% of r²SCAN+rVV10's value.", "zero_point_term_to_add_eV": {"r²SCAN+rVV10": -0.02}}, {"quantity": "reverse barrier", "definition": "The energy of the saddle less that of the path's end.", "eV": {"r²SCAN+rVV10": 0.18, "rev-vdW-DF2": 0.15, "RPBE": 0.12}, "agreement": "The slab's 2 methods with dispersion span 0.03 eV, or 17% of r²SCAN+rVV10's value.", "zero_point_term_to_add_eV": {"r²SCAN+rVV10": -0.02}}, {"quantity": "largest rise", "definition": "Each method's own largest rise from one state to a later one, between the reactants and the products, among the states that it calculated. In r²SCAN+rVV10 it's from the surface before the step to the products apart.", "eV": {"r²SCAN+rVV10": 5.42, "rev-vdW-DF2": 5.34, "RPBE": 3.74}, "agreement": "The slab's 2 methods with dispersion span 0.08 eV, or 1% of r²SCAN+rVV10's value."}, {"quantity": "reaction energy", "definition": "The energy of the products apart less that of the surface before the step. It's negative where the step releases energy. The surface after is the lowest of 6 relaxed forms.", "eV": {"r²SCAN+rVV10": 5.42, "rev-vdW-DF2": 5.34, "RPBE": 3.74}, "agreement": "The slab's 2 methods with dispersion agree on the sign, and span 0.08 eV, or 1% of r²SCAN+rVV10's value. RPBE, without dispersion, has the same sign as r²SCAN+rVV10."}, {"quantity": "reaction energy before anything leaves", "definition": "The energy of the path's end less that of the surface before the step. The path's end may not be the adsorbed product's lowest form.", "eV": {"r²SCAN+rVV10": 0.93, "rev-vdW-DF2": 0.87, "RPBE": 0.78}, "agreement": "The slab's 2 methods with dispersion agree on the sign, and span 0.06 eV, or 6% of r²SCAN+rVV10's value. RPBE, without dispersion, has the same sign as r²SCAN+rVV10.", "zero_point_term_to_add_eV": {"r²SCAN+rVV10": -0.01}}, {"quantity": "desorption energy of what leaves", "definition": "The energy of the products apart less that of the path's end. It includes the surface's relaxation afterwards, and no barrier to it was searched for. The path's end may not be the adsorbed product's lowest form.", "eV": {"r²SCAN+rVV10": 4.49, "rev-vdW-DF2": 4.47, "RPBE": 2.96}, "agreement": "The slab's 2 methods with dispersion agree on the sign, and span 0.02 eV, or 0% of r²SCAN+rVV10's value. RPBE, without dispersion, has the same sign as r²SCAN+rVV10."}, {"quantity": "reaction energy to the lowest adsorbed product found", "definition": "The energy of the lowest adsorbed product of a separate search, to which no path was calculated, less that of the surface before the step. In it the adatom is on 4 terrace atoms, and has F at 1.86 Å (clear of the terrace), F at 2.06 Å (on 1 terrace atom) and F at 2.07 Å (on 1 terrace atom).", "eV": {"r²SCAN+rVV10": 0.21, "rev-vdW-DF2": 0.08, "RPBE": -0.09}, "agreement": "The slab's 2 methods with dispersion agree on the sign, and span 0.13 eV, or 62% of r²SCAN+rVV10's value. RPBE, without dispersion, has the opposite sign to r²SCAN+rVV10."}, {"quantity": "desorption energy from the lowest adsorbed product found", "definition": "The energy of the products apart less that of this adsorbed product. No barrier to it was searched for.", "eV": {"r²SCAN+rVV10": 5.2, "rev-vdW-DF2": 5.26, "RPBE": 3.83}, "agreement": "The slab's 2 methods with dispersion agree on the sign, and span 0.06 eV, or 1% of r²SCAN+rVV10's value. RPBE, without dispersion, has the same sign as r²SCAN+rVV10."}], "rate_constants": {"about": "log₁₀ of rates in s⁻¹ over one saddle at one site, by harmonic transition-state theory. Each takes its method's energies, and r²SCAN+rVV10's quantum vibrations of the atoms that the zero-point terms cover, with those under 50 cm⁻¹ raised to that. The spread is that of the methods with dispersion. It isn't the whole error, since tunnelling, other paths, anharmonic motion and the other atoms' entropy are left out. None is given where a barrier is too low for the theory, or from a molecule that the method binds by under 3kT. They haven't been checked against measurements, and aren't rates of growth or etching.", "tables": [{"of": "From the surface before the step over the saddle. The products lie above this saddle, so the whole step can be far slower.", "rates": [{"celsius": 25, "log10_per_second": {"r²SCAN+rVV10": -5.8, "rev-vdW-DF2": -4.2, "RPBE": -2.2}, "spread_in_decades": 1.6}, {"celsius": 250, "log10_per_second": {"r²SCAN+rVV10": 2.3, "rev-vdW-DF2": 3.1, "RPBE": 4.3}, "spread_in_decades": 0.8}, {"celsius": 600, "log10_per_second": {"r²SCAN+rVV10": 6.6, "rev-vdW-DF2": 7.1, "RPBE": 7.8}, "spread_in_decades": 0.5}]}, {"of": "Backwards from the path's end over the saddle.", "rates": [{"celsius": 25, "log10_per_second": {"r²SCAN+rVV10": 9.7, "rev-vdW-DF2": 10.3, "RPBE": 10.8}, "spread_in_decades": 0.6}, {"celsius": 250, "log10_per_second": {"r²SCAN+rVV10": 11.0, "rev-vdW-DF2": 11.3, "RPBE": 11.6}, "spread_in_decades": 0.3}, {"celsius": 600, "log10_per_second": {"r²SCAN+rVV10": 11.7, "rev-vdW-DF2": 11.9, "RPBE": 12.1}, "spread_in_decades": 0.2}]}]}, "notes": ["In the surface after the step the other adsorbed F atoms are in the lowest arrangement that was relaxed for this record, so the energies to the gas include their rearranging.", "In rev-vdW-DF2 the atoms' moments differ much from r²SCAN+rVV10's in the surface before the step, the saddle, the path's end and the surface after the step.", "In RPBE the atoms' moments differ much from r²SCAN+rVV10's in the surface before the step, the saddle, the path's end and the surface after the step."], "states": {"about": "All of these are r²SCAN+rVV10's, unless a key names another method. An atom's number is its place in the cell, and a bonded neighbour is any atom within about 1.3 times the sum of the covalent radii, which at a saddle can be a mere contact. Energies count from the surface before the step, with any arriving gas far away. An imaginary wavenumber is from DFT's curvature along a direction that the optimiser's model gave, so its size is a lower limit. Atoms' moments are Hirshfeld's. Where a molecule has no bound empty level, its LUMO is a state of its box. A d band's centre is taken from 10 eV below the Fermi level to 5 eV above. The dipole is the whole cell's, and is positive where its positive end is on top.", "in_order": [{"state": "the surface before the step", "is": "a minimum", "energy_eV": 0.0, "lengths_Å": {"Ru65–F68": 3.72, "Al59–F68": 1.75, "Ru54–F68": 2.26}, "bonded_neighbours_Å": {"Ru54": "F70 2.24, F68 2.26, Al46 2.51, Al60 2.52, Al57 2.56, Al62 2.64, Al44 2.65, Al59 2.66, Ru56 2.77, Ru38 2.89, Ru39 2.95", "Al59": "F68 1.75, Ru53 2.44, Ru51 2.54, Ru38 2.60, Ru40 2.61, Ru54 2.66, Ru56 2.68, Al61 2.95, Al43 2.99", "Ru65": "F67 2.04, F66 2.05, Ru51 2.36, Ru49 2.39, Al64 2.80, Al57 2.85", "F68": "Al59 1.75, Ru54 2.26"}, "bader_charges_e": {"Ru54": -1.18, "Al59": 2.14, "Ru65": 0.5, "F68": -0.84}, "moments_muB": {"cell": -1.17, "Ru54": -0.09, "Al59": 0.0, "Ru65": -1.11, "F68": 0.0}, "work_function_eV": 5.16, "d_band_centres_from_the_fermi_level_eV": {"Ru54": -1.29, "Ru65": -1.59}, "cell's_moment_by_method_muB": {"r²SCAN+rVV10": 1.2, "rev-vdW-DF2": 0.0, "RPBE": 0.0}, "dipole_e_Å": -0.18}, {"state": "the path's start", "is": "a minimum", "energy_eV": 0.12, "lengths_Å": {"Ru65–F68": 4.33, "Al59–F68": 1.78, "Ru54–F68": 3.87}, "other_bonds_since_the_reactants": "Ru53–F68 formed"}, {"state": "the saddle", "is": "a saddle", "energy_eV": 1.11, "lengths_Å": {"Ru65–F68": 2.42, "Al59–F68": 2.55, "Ru54–F68": 4.1}, "angles_deg": {"Al59–F68–Ru65": 115, "Ru54–F68–Ru65": 95}, "imaginary_wavenumber_per_cm": 172, "bonded_neighbours_Å": {"Ru54": "F70 2.40, Al57 2.48, Al46 2.49, Al60 2.54, Al59 2.55, Al44 2.63, Al62 2.69, Ru56 2.68, Ru38 2.89, Ru39 2.92", "Al59": "Ru53 2.48, Ru51 2.51, Ru56 2.51, Ru38 2.54, Ru40 2.55, Ru54 2.55, Al43 2.91, Al61 2.91, Al57 3.01, Al46 3.07", "Ru65": "F67 2.06, F66 2.06, Ru49 2.32, Ru51 2.43, Al64 2.86, Al57 2.87", "F68": "Ru51 2.08"}, "bader_charges_e": {"Ru54": -1.65, "Al59": 1.95, "Ru65": 0.67, "F68": -0.7}, "moments_muB": {"cell": 0.45, "Ru54": -0.2, "Al59": 0.01, "Ru65": -1.14, "F68": -0.03}, "work_function_eV": 5.24, "dipole_e_Å": -0.22, "other_bonds_since_the_reactants": "Ru51–F68 formed"}, {"state": "the path's end", "is": "a minimum", "energy_eV": 0.93, "lengths_Å": {"Ru65–F68": 2.12, "Al59–F68": 3.31, "Ru54–F68": 4.79}, "bonded_neighbours_Å": {"Ru54": "Al57 2.46, Al46 2.49, Al59 2.55, Al60 2.55, Al44 2.62, Al62 2.67, Ru56 2.69, Ru38 2.89, Ru39 2.94", "Al59": "Ru53 2.47, Ru51 2.49, Ru56 2.51, Ru38 2.51, Ru40 2.51, Ru54 2.55, Al43 2.85, Al61 2.93, Al57 3.00, Al46 3.03", "Ru65": "F67 2.06, F66 2.07, F68 2.12, Ru49 2.26, Ru51 2.48, Al57 2.85, Al64 2.89", "F68": "Ru51 2.10, Ru65 2.12"}, "bader_charges_e": {"Ru54": -1.68, "Al59": 1.9, "Ru65": 0.74, "F68": -0.65}, "moments_muB": {"cell": 1.66, "Ru54": -0.22, "Al59": 0.0, "Ru65": 0.59, "F68": 0.03}, "work_function_eV": 5.27, "dipole_e_Å": -0.24, "other_bonds_since_the_reactants": "Ru51–F68 formed"}, {"state": "the surface after the step", "is": "a minimum", "bonded_neighbours_Å": {"Ru54": "Al60 2.49, Al46 2.54, Al44 2.59, Al62 2.59, Al57 2.59, Al59 2.71, Ru56 2.77, Ru39 2.94, Ru38 2.95, Ru52 3.11", "Al59": "F71 1.76, Ru51 2.51, Ru53 2.58, Ru38 2.60, Ru40 2.60, Ru54 2.71, Ru56 2.73, Al43 2.91, Al57 2.96, Al61 3.04"}, "bader_charges_e": {"Ru54": -1.64, "Al59": 2.07}, "moments_muB": {"cell": -0.46, "Ru54": -0.37, "Al59": 0.01}, "work_function_eV": 5.26, "cell's_moment_by_method_muB": {"r²SCAN+rVV10": 0.5, "rev-vdW-DF2": 0.0, "RPBE": 0.0}, "dipole_e_Å": -0.23}, {"state": "the leaving gas", "is": "a molecule of RuF₃", "lengths_Å": {"Ru65–F68": 1.83}, "bonded_neighbours_Å": {"Ru65": "F68 1.83, F67 1.85, F66 1.85", "F68": "Ru65 1.83"}, "bader_charges_e": {"Ru65": 1.68, "F68": -0.51}, "moments_muB": {"molecule": 3.0, "Ru65": 2.41, "F66": 0.2, "F67": 0.2, "F68": 0.18}, "homo_lumo_gap_eV": {"r²SCAN+rVV10": 1.47}}]}, "structures": {"about": "Positions in Å of the reacting groups and the atoms that hold them, with the vacuum along +z. The minima and saddles are r²SCAN+rVV10's. The slab is periodic in its plane, so two bonded atoms may be printed a cell apart.", "the path's start": "Ru49 3.02 4.21 12.29; Ru51 5.91 4.36 12.14; Ru53 8.98 4.27 12.27; Ru54 6.09 8.38 12.21; Al57 4.39 6.56 12.60; Al59 7.53 6.33 12.46; Al64 4.54 2.03 12.46; Ru65 4.56 4.24 14.14; F66 4.72 2.21 14.27; F67 4.43 6.25 14.40; F68 8.55 5.87 13.84", "the saddle": "Ru49 3.05 4.24 12.18; Ru51 5.96 4.23 12.36; Ru53 9.02 4.27 12.26; Ru54 6.14 8.39 12.24; Al57 4.50 6.55 12.47; Al59 7.48 6.22 12.27; Al64 4.51 1.93 12.43; Ru65 4.30 4.22 14.13; F66 4.38 2.16 14.23; F67 4.30 6.28 14.26; F68 6.64 4.85 14.23", "the path's end": "Ru49 2.98 4.26 12.20; Ru51 5.97 4.25 12.41; Ru53 9.03 4.29 12.26; Ru54 6.13 8.38 12.24; Al57 4.51 6.53 12.48; Al59 7.48 6.21 12.21; Al64 4.51 1.92 12.39; Ru65 4.17 4.22 14.12; F66 4.29 2.16 14.17; F67 4.28 6.27 14.27; F68 6.26 4.15 14.49"}, "notes_on_the_results": {"doubts": ["In r²SCAN+rVV10 this slab is slightly lower with weak magnetic moments, which may be an artefact of the functional.", "The program warned of the electronic state or energy of the path's end (changed order).", "The relaxation of the leaving gas ran out of steps, with a largest force of 0.17 eV/Å."]}, "run_times": ["search for an adatom's site with the learned potential PET-MAD and D3(BJ), 2 runs (71 atoms): 603 to 611 s each on 16 vCPUs (AMD EPYC).", "r²SCAN+rVV10 relaxation, with the learned potential PET-MAD choosing the steps, 14 runs (67 to 71 atoms): 339 to 2,420 s each on 16 vCPUs (AMD EPYC, AMD EPYC 9755, Intel Xeon, Intel Xeon 6975P-C, Intel Xeon Platinum 8259CL).", "r²SCAN+rVV10 single point, with a search for lower electronic states, 17 runs (67 to 71 atoms): 728 to 5,634 s each on 16 vCPUs (AMD EPYC, Intel Xeon, Intel Xeon 6975P-C).", "r²SCAN+rVV10 relaxations of a molecule in the DFT code, from several shapes and spins (4 atoms): 2,422 s on 8 vCPUs (AMD EPYC).", "starts for a second search with the learned potential PET-MAD and D3(BJ), 2 runs (71 atoms): 384 to 423 s each on 8 vCPUs (AMD EPYC).", "searches for saddles and their ends with a learned potential, and not DFT, 9 runs (71 atoms): 27 to 142 s each on one shared H100.", "single points on a second search's paths with the learned potential PET-MAD and D3(BJ), 2 runs (71 atoms): 88 to 104 s each on 4 vCPUs (AMD EPYC).", "search for the step's paths with the learned potential PET-MAD and D3(BJ), 2 runs (71 atoms): 943 to 2,207 s each on 16 vCPUs (AMD EPYC, Intel Xeon).", "r²SCAN+rVV10 search for saddles and their ends in the DFT code, with the learned potential PET-MAD choosing the steps (71 atoms): 14,852 s on 16 vCPUs (Intel Xeon).", "relaxations with the learned potential PET-MAD and D3(BJ) (67 atoms): 569 s on 8 vCPUs (Intel Xeon).", "r²SCAN+rVV10 relaxation of a molecule in the DFT code, with the learned potential PET-MAD choosing the steps, 3 runs (4 atoms): 400 to 928 s each on 8 vCPUs (Intel Xeon).", "r²SCAN+rVV10 single point of a molecule in the DFT code, with a search for lower electronic states, 2 runs (4 atoms): 131 to 289 s each on 8 vCPUs (Intel Xeon).", "rev-vdW-DF2 single point of a molecule in the DFT code, with a search for lower electronic states (4 atoms): 46 s on 8 vCPUs (AMD EPYC 9755).", "RPBE single point of a molecule in the DFT code, with a search for lower electronic states (4 atoms): 121 s on 8 vCPUs (Intel Xeon).", "rev-vdW-DF2 single point, with a search for lower electronic states, 2 runs (71 atoms): 202 to 269 s each on 16 vCPUs (AMD EPYC, Intel Xeon 6975P-C).", "RPBE single point, with a search for lower electronic states, 2 runs (71 atoms): 166 to 239 s each on 16 vCPUs (AMD EPYC, Intel Xeon).", "rev-vdW-DF2 single points on 3 structures in the DFT code, with a search for lower electronic states (71 atoms): 522 s on 16 vCPUs (AMD EPYC).", "RPBE single points on 3 structures in the DFT code, with a search for lower electronic states (71 atoms): 1,065 s on 16 vCPUs (Intel Xeon).", "r²SCAN+rVV10 force constants by finite differences in the DFT code, 4 runs (67 to 71 atoms): 1,160 to 5,461 s each on 16 vCPUs (AMD EPYC, Intel Xeon).", "search for paths from an adatom's other sides with the learned potential PET-MAD and D3(BJ) (71 atoms): 683 s on 16 vCPUs (AMD EPYC).", "relaxations with a learned potential, and not DFT (71 atoms): 1 s on one shared H100.", "r²SCAN+rVV10 rough relaxation of a proposed saddle across its mode in the DFT code, with the learned potential PET-MAD choosing the steps, 5 runs (71 atoms): 736 to 1,178 s each on 16 vCPUs (AMD EPYC 9755, Intel Xeon 6975P-C).", "r²SCAN+rVV10 rough relaxation of a proposed minimum in the DFT code, with the learned potential PET-MAD choosing the steps, 3 runs (71 atoms): 713 to 972 s each on 16 vCPUs (AMD EPYC 9755)."]}